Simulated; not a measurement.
{"material": "amorphous Hf₅₉La₃₀Ba₁₁ oxide", "family": "amorphous high-κ oxides", "design": {"base": "Hf", "second": "Ba", "second_percent": 11, "third": "La", "third_percent": 30, "fourth": null, "fourth_percent": 0, "nitrogen": 0}, "nominal_atomic_percent": {"Ba": 4.01, "Hf": 21.53, "La": 10.95, "O": 63.5}, "method": "One cell of this glass, which learned potentials quenched from the melt and DFT then relaxed. One cell's values scatter about the glass's. Springs kept the hot anions from pairing. So fast a quench leaves more disorder than a real glass has, and the composition may really crystallise or unmix. VASP then calculated the cells in r²SCAN+rVV10 at one k-point, without spin. A cell counts as relaxed if no force is over 0.15 eV/Å. A learned potential proposes how the ions follow a strain or a field, and directions in which it slides are pinned. That can leave one cell's modulus a fifth too high. The moduli are Voigt's averages, an upper bound. Neighbours are counted within 1.32 times the cation's usual distance to its three nearest anions, and their means are over the cations. The mean bond length averages each kind of bond's median. The formation energy is from the elements' crystals and molecules, whose runs had their own cutoff and k-meshes, with no correction. The electrons' responses are plain r²SCAN's. The spectrum is of independent electrons on a finer mesh, with the empty bands raised by HSE06's shift. Tauc's line is fitted where α is 30,000 to 200,000 per cm, and no gap is given where it ends well below the cells' lowest transitions. The index is at 633 nm, from ε∞ in a finite field, with that spectrum's dispersion.", "check_against_measurements": {"summary": "Against measurements on dense films and bulk glasses of oxides and oxynitrides, this method's mean error, and its root-mean-square error in a change, were: density 1% low and 5% (45 cases); Young's modulus 18% low and 21% (29 cases); index 1% high and 3% (34 cases); dielectric constant κ 3% low and 37% (76 cases); Tauc gap 13% low and 23% (31 cases, and 1 with no value). Over amorphous materials of all sorts, they were 1% high and 2% for 50 bond lengths, and 1% high and 13% for 53 coordination numbers. No formation energy or thermal conductivity was compared.", "properties": {"density": {"bar": "met", "least_change_taken_as_resolved": "12%"}, "Young's modulus": {"bar": "missed, with an error in a change of 21% (23% among films), against a bar of 11% and 64% for predicting no change", "least_change_taken_as_resolved": "26%"}, "refractive index": {"bar": "missed, with an error in a change of 4.1% among films, against a bar of 3.5% and 19% for predicting no change", "least_change_taken_as_resolved": "7%"}, "dielectric constant κ": {"bar": "missed, with an error in a change of 37% (45% among films), against a bar of 15% and 90% for predicting no change", "least_change_taken_as_resolved": "57%"}, "Tauc gap": {"bar": "missed, with an error in a change of 23%, against a bar of 9% and 39% for predicting no change", "least_change_taken_as_resolved": "26%"}, "mean bond length": {"bar": "missed, with an error in a change of 2.7% among films, against a bar of 2% and 22% for predicting no change", "least_change_taken_as_resolved": "4%"}, "mean coordination number": {"bar": "missed, with an error in a change of 13% (15% among films), against a bar of 10% and 69% for predicting no change", "least_change_taken_as_resolved": "17%"}}}, "known_limit": "In the comparison with measurements, five of nine films with much La or Zr had a calculated κ of 1.6 to 1.8 times the measured one, though two of LaLuO₃ had a third too little. So a rise in κ that comes from adding either may not be real.", "atoms_in_the_cell": {"Ba": 4, "Hf": 22, "La": 12, "O": 66}, "density_g_per_cm3": 7.656, "youngs_modulus_gpa": 105.57, "mean_coordination": 6.395, "mean_bond_length_angstrom": 2.302, "formation_energy_ev_per_atom": -3.697, "bulk_modulus_gpa": 92.255, "shear_modulus_gpa": 40.316, "failures": [], "structure_from_the_learned_potential": {"cubic_cell_side_angstrom": 11.622, "positions_angstrom": {"Ba": [[2.015, 4.999, 5.801], [0.742, 8.819, 4.993], [2.701, 8.653, 0.7], [6.551, 10.569, 0.817]], "Hf": [[0.739, 5.643, 10.479], [1.761, 1.204, 3.041], [6.201, 11.346, 6.72], [1.14, 2.55, 0.138], [8.114, 4.75, 2.717], [10.521, 5.957, 7.992], [5.691, 8.714, 9.468], [11.446, 5.68, 2.134], [10.507, 2.919, 5.193], [9.357, 11.131, 4.651], [7.269, 1.696, 3.38], [4.18, 1.702, 0.85], [4.379, 8.253, 6.447], [3.987, 5.173, 10.654], [9.47, 8.419, 2.712], [6.538, 8.331, 3.985], [5.934, 2.221, 9.535], [1.99, 8.136, 8.606], [6.037, 5.117, 4.952], [0.046, 10.558, 9.224], [0.55, 2.718, 8.339], [9.717, 6.025, 5.181]], "La": [[9.251, 3.67, 11.27], [4.23, 11.004, 4.015], [3.653, 4.752, 2.405], [1.509, 0.281, 6.162], [4.429, 2.415, 6.36], [6.359, 6.803, 0.617], [8.998, 0.756, 8.387], [10.246, 11.396, 1.181], [8.481, 8.821, 7.173], [6.96, 5.607, 8.538], [3.475, 11.447, 9.463], [9.45, 7.476, 10.893]], "O": [[5.336, 0.922, 10.957], [0.457, 2.16, 4.43], [6.697, 1.442, 7.771], [5.373, 4.127, 9.539], [9.869, 10.098, 8.457], [8.254, 11.127, 6.393], [5.729, 1.362, 2.158], [10.58, 2.31, 7.205], [6.57, 10.301, 8.447], [2.594, 1.34, 11.096], [2.695, 7.155, 6.954], [8.234, 3.003, 1.816], [2.518, 2.765, 1.799], [10.96, 11.148, 5.736], [9.126, 1.593, 4.621], [6.168, 0.873, 4.916], [5.261, 9.241, 2.778], [3.262, 9.259, 5.226], [7.255, 8.536, 10.773], [5.85, 4.487, 6.764], [5.243, 7.033, 4.951], [1.515, 5.589, 3.139], [0.359, 6.806, 0.538], [5.277, 6.729, 10.031], [3.266, 0.2, 1.934], [2.502, 6.644, 10.029], [8.474, 9.093, 4.518], [1.571, 9.615, 10.184], [2.016, 2.622, 6.999], [5.97, 9.566, 5.567], [9.98, 4.453, 3.752], [4.191, 11.582, 6.713], [1.606, 11.056, 3.911], [6.192, 7.692, 7.638], [7.994, 2.226, 9.967], [4.575, 3.685, 0.408], [7.778, 5.493, 10.984], [10.508, 11.519, 10.567], [7.248, 3.608, 4.248], [3.885, 9.048, 8.338], [2.142, 4.206, 10.833], [7.545, 8.227, 2.193], [6.196, 5.422, 2.576], [0.936, 0.602, 8.565], [0.628, 4.756, 8.447], [9.317, 6.082, 1.634], [9.84, 9.124, 0.885], [4.006, 6.324, 0.735], [4.607, 9.682, 10.878], [8.947, 7.138, 8.712], [10.495, 7.388, 6.449], [10.348, 5.328, 10.036], [8.294, 0.033, 2.736], [11.434, 2.597, 10.229], [11.125, 4.772, 6.027], [11.531, 4.175, 0.805], [1.093, 9.642, 7.581], [10.739, 7.118, 3.626], [8.822, 5.307, 6.893], [0.131, 7.29, 9.122], [4.206, 1.809, 8.649], [4.29, 4.272, 4.582], [10.495, 10.082, 3.233], [0.316, 1.278, 1.513], [7.854, 6.352, 4.393], [3.121, 1.523, 4.55]]}}, "structure_relaxed_by_dft": {"cubic_cell_side_angstrom": 11.601, "positions_angstrom": {"Ba": [[2.011, 4.994, 5.773], [0.724, 8.806, 5.007], [2.682, 8.646, 0.728], [6.53, 10.545, 0.817]], "Hf": [[0.75, 5.636, 10.438], [1.75, 1.196, 3.045], [6.187, 11.329, 6.705], [1.128, 2.541, 0.155], [8.099, 4.742, 2.71], [10.515, 5.935, 7.966], [5.681, 8.697, 9.456], [11.415, 5.647, 2.135], [10.486, 2.908, 5.188], [9.347, 11.117, 4.646], [7.254, 1.701, 3.372], [4.166, 1.686, 0.843], [4.363, 8.25, 6.431], [3.982, 5.167, 10.636], [9.47, 8.411, 2.708], [6.539, 8.307, 3.985], [5.907, 2.223, 9.518], [1.99, 8.125, 8.594], [6.031, 5.121, 4.951], [0.048, 10.534, 9.2], [0.57, 2.7, 8.323], [9.703, 6.011, 5.169]], "La": [[9.238, 3.661, 11.25], [4.24, 10.994, 3.977], [3.648, 4.74, 2.394], [1.558, 0.259, 6.16], [4.437, 2.424, 6.336], [6.341, 6.811, 0.623], [8.984, 0.754, 8.37], [10.188, 11.398, 1.167], [8.455, 8.804, 7.166], [6.947, 5.601, 8.537], [3.476, 11.422, 9.451], [9.451, 7.464, 10.863]], "O": [[5.328, 0.903, 10.927], [0.453, 2.159, 4.409], [6.651, 1.451, 7.749], [5.338, 4.131, 9.504], [9.847, 10.059, 8.451], [8.233, 11.113, 6.382], [5.709, 1.345, 2.159], [10.567, 2.308, 7.198], [6.545, 10.3, 8.444], [2.582, 1.335, 11.074], [2.685, 7.15, 6.938], [8.216, 2.995, 1.807], [2.52, 2.743, 1.799], [10.941, 11.144, 5.742], [9.102, 1.592, 4.606], [6.147, 0.881, 4.912], [5.241, 9.187, 2.768], [3.244, 9.272, 5.229], [7.255, 8.533, 10.742], [5.849, 4.47, 6.757], [5.225, 7.027, 4.953], [1.516, 5.576, 3.126], [0.356, 6.764, 0.533], [5.268, 6.727, 10.019], [3.258, 0.174, 1.914], [2.514, 6.628, 9.99], [8.475, 9.076, 4.513], [1.555, 9.592, 10.175], [2.019, 2.616, 6.965], [5.961, 9.551, 5.548], [9.955, 4.441, 3.746], [4.174, 11.552, 6.718], [1.609, 11.026, 3.9], [6.185, 7.687, 7.626], [7.968, 2.25, 9.927], [4.579, 3.671, 0.404], [7.761, 5.485, 10.974], [10.457, 11.533, 10.515], [7.243, 3.608, 4.241], [3.876, 9.028, 8.335], [2.135, 4.208, 10.856], [7.55, 8.227, 2.181], [6.183, 5.436, 2.586], [0.946, 0.607, 8.561], [0.652, 4.743, 8.426], [9.299, 6.076, 1.636], [9.874, 9.106, 0.877], [3.994, 6.327, 0.74], [4.591, 9.641, 10.883], [8.932, 7.103, 8.673], [10.484, 7.373, 6.436], [10.339, 5.31, 10.006], [8.261, 0.027, 2.732], [11.417, 2.62, 10.214], [11.108, 4.763, 6.019], [11.468, 4.102, 0.872], [1.093, 9.641, 7.571], [10.735, 7.104, 3.62], [8.805, 5.276, 6.865], [0.134, 7.276, 9.098], [4.174, 1.822, 8.644], [4.293, 4.268, 4.568], [10.484, 10.087, 3.22], [0.325, 1.228, 1.498], [7.834, 6.358, 4.388], [3.126, 1.525, 4.527]]}}, "run_times": ["melt and quench on the learned potential PET-MAD-S 1.6 (with VASP's single points, to correct its pressure), 6 runs (96 to 104 atoms): 7,133 to 7,769 s each on 4 vCPUs (AMD EPYC).", "r²SCAN+rVV10 relaxation in VASP, 6 runs (96 to 104 atoms): 757 to 6,359 s each on 16 vCPUs (AMD EPYC, Intel Xeon).", "r²SCAN response to a field in VASP, 4 runs (96 to 104 atoms): 2,568 to 5,658 s each on 16 vCPUs (AMD EPYC, Intel Xeon).", "r²SCAN+rVV10 force constants in VASP, 4 runs (96 to 104 atoms): 1,052 to 3,047 s each on 16 vCPUs (AMD EPYC).", "r²SCAN+rVV10 elastic constants in VASP, 6 runs (96 to 104 atoms): 1,644 to 4,423 s each on 16 vCPUs (AMD EPYC, Intel Xeon).", "HSE06 levels in VASP, 4 runs (96 to 104 atoms): 390 to 535 s each on 16 vCPUs (AMD EPYC).", "r²SCAN optical spectrum in VASP, 4 runs (96 to 104 atoms): 1,054 to 1,636 s each on 16 vCPUs (AMD EPYC, Intel Xeon).", "r²SCAN response to a field in VASP (again, by damped steps, as the Born charges had missed their sum rule) (96 atoms): 5,045 s on 16 vCPUs (AMD EPYC)."]}